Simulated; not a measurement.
{"formula": "PdAu4Sn", "space_group": "C2/m", "property": "optical response and colour of a metal", "method": {"name": "r²SCAN", "program": "dft", "known_error": "In our tests on 21 metals, its reflectance near 633 nm missed the measured one by 4 percentage points in the median, but by 19 to 28 in copper, TiN and AuAl₂, and in an earlier test by 38 in VN."}, "notes": ["The spectrum is that of independent particles, without local fields or spin–orbit coupling. The free electrons' damping isn't calculated, but taken as 0.1 eV. The transitions between bands are smeared by 0.1 eV, and their lifetimes, which would smooth peaks and dips, are left out.", "A reflectance is a flat surface's at normal incidence, and the colour is that of its mirror reflection in daylight. They and ε are means over polarisations. The film is free-standing and has that mean ε, and the sunlight is AM1.5G. The sphere is far smaller than the wavelength, and a value for a range is a mean over photon energy.", "r²SCAN puts the filled d bands of Au too high, so any transitions from them begin too low, in a true metal by some tenths of an eV.", "The lowest plasmon is taken as the first energy at which ε₁ rises through zero with an ε₂ under 2, or under 5 if that zero is sharp."], "values": {"unscreened_plasma_energy_of_free_electrons_eV": 5.86, "least_unscreened_plasma_energy_over_polarisations_eV": 5.34, "polarisation_of_plasmon_and_onset": "in the direction in which the crystal conducts best", "lowest_plasmon_eV": null, "interband_onset_eV": null, "reflectance_percent": {"450 nm": 57, "550 nm": 59, "633 nm": 64, "650 nm": 65}, "permittivity_at_633_nm": {"ε1": -9.3, "ε2": 15}, "interband_ε2": {"0.5 eV": 83, "0.75 eV": 64, "1 eV": 41, "1.25 eV": 30, "1.5 eV": 21, "2 eV": 15, "3 eV": 10, "5 eV": 6.2}, "plasmonic_quality_−ε1/ε2_at_633_nm": 0.61, "colour_CIELAB": {"L*": 82, "a*": 1, "b*": 3, "C*": 3}, "sunlight_absorbed_by_an_opaque_piece_percent": 31, "daylight_through_a_10_nm_film_percent": 28, "width_of_hyperbolic_range_eV": 0.0, "absorption_of_a_small_sphere_in_water_um2_per_um3": {"400 to 700 nm": 20, "700 to 1350 nm": 3.8}, "mean_interband_ε2_from_800_to_2500_nm": 46}, "structure": {"cell": {"a": 9.561, "b": 4.24, "c": 5.645, "beta": 110.64}, "sites": [["Pd", "2a", 0, 0, 0], ["Au", "4i", 0.3333, 0, 0.1627], ["Au", "4i", 0.3339, 0, 0.6707], ["Sn", "2c", 0, 0, 0.5]], "relaxed_in": "r²SCAN", "starting_structure": "a calculated one from the Alexandria database"}, "ground_state": {"method": "r²SCAN", "program": "dft", "energy_above_hull_meV_per_atom": 70, "magnetic_order": "none"}, "notes_on_the_results": {"notes": ["The free electrons' plasma energy is 5.86 eV (6.2 nearly perpendicular to the ab plane, 6.0 along b and 5.3 at 7° from a). The plasmon is given for light polarised in the direction in which the crystal conducts best. That polarisation's ε₁ first rises through zero at 9.26 eV, but with an ε₂ of 2.8 that is too damped to count as a plasmon. With such a loss a zero counts only if its width is under a fifth of its energy, and this one's width is more than that energy. That polarisation has no plasmon up to 24 eV.", "For light polarised in the direction in which the crystal conducts best, the ε₂ of the transitions between bands is already over 1 at 0.3 eV, the lowest energy that is looked at, so no onset is given.", "At 633 nm, depending on the polarisation, the reflectance runs from 59 to 68%, a contrast of 8 points by the unrounded values.", "The absorption of a small sphere of it in water has no strong, clear peak between 0.5 and 5 eV, but rises to 75 μm² per μm³ by 5 eV. The sphere's plasmon needs ε₁ near −3.5 and a small ε₂."]}, "run_times": {"this_property": ["r²SCAN single point with independent-particle optics (6 atoms, 560 k-points, 280-point k-mesh for the optics, 93 bands, k·p interpolation between the k-points): 1.8 min on 4 vCPUs (AMD EPYC)."]}}